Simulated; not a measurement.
{"formula": "MgHg2CdTe4", "space_group": "I-42m", "property": "point defect", "of": {"defect": "Te vacancy"}, "method": {"name": "DD-RSH-CAM supercell at one k-point, with the atoms held where r²SCAN+rVV10 left them after a search in PBEsol, and corrected for its size", "program": "VASP 6.6.1, with our DFT code for the band gap and the permittivities, and pydefect 0.10.1 for the correction", "known_error": "Seven anion vacancies' levels were 0.2 eV from measured ones on average."}, "notes": ["Charges from +2 to −2 were calculated, in a supercell of 48 atoms whose images lie 12.2 Å apart. There, at one mean-value k-point, away from Γ, VASP relaxed 15 defect structures with PBEsol, and then, with r²SCAN+rVV10, the best at each charge that the defect held. A relaxation stops, often at its first step in the second functional, once it is predicted to gain under 4 meV more in the first or 8 meV in the second, and that gain is counted. One that runs out of steps may have up to 50 meV left. The size correction (after Kumagai and Oba) uses a static permittivity of 13.0 to 15.5 by axis.", "VASP then ran DD-RSH-CAM on four of the defect's structures and on the perfect cell, with the atoms held. Those are the states that were stable in r²SCAN or might become so, and the hybrid hasn't tested any other charge. The valence-band top is the perfect cell's highest level, moved by r²SCAN's step from its k-point to the true top, and the gap of 1.4 eV is DD-RSH-CAM's by our DFT code. These values leave out spin–orbit coupling, which narrows the ground state's gap by 0.24 eV. DD-RSH-CAM's share of exact exchange falls from 100% at short range to 11% at long range, which is the inverse of the crystal's electronic permittivity, and is half way between at 0.4 Å.", "Only the nearest neighbours are listed, so longer bonds may be left out.", "The remaining notes are on the crystal's structure and ground state.", "The ground state's two gaps alone don't show whether spin–orbit coupling has inverted the bands.", "Without spin–orbit coupling, a narrow gap in r²SCAN+rVV10 of a compound of Sb, Te, Hg or Tl can be too wide as well as too narrow.", "With spin–orbit coupling a gap in r²SCAN+rVV10 is usually too narrow, unless the bands are inverted, so it needn't be nearer the real one than the gap without."], "caution": "Some of these results are doubtful; see the notes after them.", "values": {"host_band_gap_eV": 1.42, "stable_charges": [2, 0, -2], "transition_levels": [{"charges": "+2/0", "above_valence_band_eV": 0.91, "below_conduction_band_eV": 0.51}, {"charges": "0/-2", "above_valence_band_eV": 1.25, "below_conduction_band_eV": 0.18}]}, "structure": {"cell": {"a": 6.513, "c": 12.954}, "sites": [["Mg", "2a", 0, 0, 0], ["Hg", "4d", 0, 0.5, 0.25], ["Cd", "2b", 0, 0, 0.5], ["Te", "8i", 0.2475, 0.2475, 0.1231]], "relaxed_in": "r²SCAN+rVV10", "starting_structure": "a calculated one from the Alexandria database"}, "ground_state": {"method": "r²SCAN+rVV10", "program": "our DFT code", "energy_above_hull_meV_per_atom": 11, "magnetic_order": "none"}, "notes_on_the_results": {"notes": ["As the Fermi level rises through the gap, the defect's charge goes from +2 to 0, then −2. (+2/0) lies 0.91 eV above the valence-band top and 0.51 eV below the conduction-band bottom. It takes more than one electron at once (negative U), and there the charge +1 lies 0.49 eV higher by a hydrogen-like estimate. (0/−2) lies 1.25 eV above the valence-band top and 0.18 eV below the conduction-band bottom. It takes more than one electron at once (negative U), and there the charge −1 lies 0.33 eV higher.", "Counting from the valence-band top, the study from r²SCAN+rVV10's energies, in HSE06's gap of 1.1 eV, has (+2/0) at 0.60 eV; (0/−2) at 0.85 eV. That puts (+2/0) 0.51 eV and (0/−2) 0.26 eV below HSE06's conduction-band bottom.", "At a charge of +2, its nearest Mg (at first 2.78 Å away) moves about 0.65 Å outwards, its nearest Cd (at first 2.82 Å away) moves about 0.65 Å outwards, and its 2 nearest Hg (at first 2.83 Å away) move about 0.7 Å outwards. At a charge of 0, one Hg atom nearby moves 1.3 Å towards the site, and then has 1 Hg at 2.80 Å and 3 Te at 3.16 to 3.23 Å, while one other Hg atom moves 0.7 Å towards the site. At a charge of −2, one Hg atom nearby moves 1.8 Å towards the site, and then has 1 Mg at 2.74 Å, 2 Te at 3.21 to 3.26 Å and 1 Hg at 3.23 Å, while one other Hg atom moves 1.8 Å towards the site.", "That near the conduction-band bottom, and at so high a charge, (0/−2) may not lie in the gap at all, given the error of the correction for the cell's size."]}, "run_times": {"this_property": ["Our DFT code, r²SCAN DFPT permittivity and Born charges with their ground state (8 atoms, 147 k-points, further k-points of its own for the field's response): 44 s on 16 vCPUs (AMD EPYC).", "Our DFT code, RPA@r²SCAN dielectric matrix at one q-point with its ground state (8 atoms, 4 k-points, 1,146 empty bands, 150 eV screening cutoff): 25 s on 16 vCPUs (AMD EPYC).", "Our DFT code, DD-RSH-CAM single point (8 atoms, 75 k-points): 79 s on 16 vCPUs (AMD EPYC).", "Our DFT code, r²SCAN single point, 2 runs (8 atoms): 9 s (32 k-points) and 15 s (147 k-points) on 4 vCPUs (AMD EPYC).", "Our DFT code, r²SCAN single point with band energies, 3 runs (8 atoms, 75 k-points): from 11 s (bands at 3 k-points) to 27 s (bands at 61 k-points) on 4 vCPUs (AMD EPYC), summing to 50 s.", "Our DFT code, HSE06 single point (8 atoms, 75 k-points): 44 s on 16 vCPUs (AMD EPYC).", "Our DFT code, r²SCAN DFPT Γ-point phonons, permittivity and Born charges with their ground state (8 atoms, 147 k-points, further k-points of its own for the field's response): 89 s on 16 vCPUs (AMD EPYC).", "pydefect, finite-size charge corrections, 18 runs: 2 to 4 s each on 4 vCPUs, summing to 47 s.", "Its runs, timed or not, include those on the perfect crystal, and the semilocal search for the defect's structures."]}}